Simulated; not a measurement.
{"formula": "Ba3Zn2P4", "space_group": "C2/m", "property": "lattice thermal conductivity", "of": {"temperature_K": 300}, "method": {"name": "the phonons' Boltzmann equation with three-phonon, four-phonon and isotope scattering but none by electrons, and wave-like tunnelling between branches, on forces from r²SCAN+rVV10", "program": "The DFT code, phono3py 4.13 and FourPhonon 1.3, with our own scripts for the force constants", "known_error": "In our test of r²SCAN near 300 K on 44 crystals that are bonded in three dimensions, it lay typically 13% above single crystals' measured values and 50% above polycrystals', and one in ten was off by a factor of 2. None of those was a metal or a magnet, or held hydrogen."}, "notes": ["The crystal is taken as perfectly ordered, and any mixing of its elements on one kind of site, as in a solid solution, would usually lower the conductivity, and greatly if their masses differ widely.", "The conductivity is a mean over directions, for the perfect lattice as it is at 0 K, whether or not that survives to this temperature.", "The force constants were fitted to the forces in 158 randomly displaced supercells, without the long-range forces of Born charges, which need a gap.", "The strongest bonds set the cubic forces' share, which says little of a loosely held atom.", "The carriers' medians are weighted by the heat that each mode carries, and that of the free path needn't be the product of the other two. These medians follow whichever modes still carry the heat, so more scattering can raise them.", "Branches are counted from the lowest at each wavevector.", "The phonons' mesh has 1,350 wavevectors, and a listed mode's share of the heat is that of all its equivalent wavevectors together. The modes nearest Γ also stand for the longer waves that the mesh misses, so their shares, and those of the lowest frequencies, depend on the mesh.", "Tunnelling between branches is in the conductivity, and is left out of the shares of the heat and of the medians.", "An element's sites are numbered in the order in which the structure lists them.", "The heat capacity and the diffusivity too are the vibrations' alone.", "The supercells' electrons are smeared by 0.2 eV, which weakens any anomaly that comes from the Fermi surface.", "Wavevectors q are in the reciprocal axes of the conventional cell."], "caution": "The crystal's structure or ground state is in some doubt; see the notes after the results.", "structure": {"cell": {"a": 16.504, "b": 4.348, "c": 6.996, "beta": 113.8}, "sites": [["Ba", "2a", 0, 0, 0], ["Ba", "4i", 0.1446, 0, 0.5783], ["Zn", "4i", 0.3299, 0, 0.0416], ["P", "4i", 0.2059, 0, 0.1545], ["P", "4i", 0.4874, 0, 0.3303]], "relaxed_in": "r²SCAN+rVV10", "starting_structure": "a calculated one, made by putting other elements into a structure from the Materials Project or the Crystallography Open Database and relaxing it with the learned potential PET-OMat"}, "values": {"conductivity_W_per_m_K": 2.3, "conductivity_by_axis_W_per_m_K": {"a": 2.2, "b": 2.8, "c": 2.0}, "principal_conductivities_W_per_m_K": [1.9, 2.3, 2.8], "isotopically_pure_conductivity_W_per_m_K": 2.3, "conductivity_in_100_nm_grains_W_per_m_K": 1.6, "conductivity_by_axis_within_one_100_nm_grain_W_per_m_K": {"a": 1.4, "b": 2.1, "c": 1.3}, "frequency_below_which_heat_is_carried_in_100_nm_grains_cm-1": {"50%": 51, "90%": 128}, "percent_of_heat_by_the_lowest_three_branches_in_100_nm_grains": 68, "lattice_thermal_diffusivity_mm2_per_s": 1.5, "isochoric_heat_capacity_MJ_per_m3_K": 1.53, "heat_carriers": {"median_free_path_nm": 33, "median_speed_km_per_s": 2.3, "median_lifetime_ps": 13, "percent_of_heat_capacity_that_carries_half_the_heat": 0.84}, "frequency_below_which_heat_is_carried_cm-1": {"50%": 42, "90%": 100}, "percent_of_heat_by_frequency_cm-1": {"0 to 20": 13, "20 to 40": 34, "40 to 60": 26, "60 to 80": 11, "80 to 100": 6, "100 to 120": 2, "120 to 140": 2, "140 to 160": 1, "over 160": 4}, "percent_of_heat_by_branch": {"1": 25, "2": 24, "3": 28, "4": 4, "5": 3, "6": 2, "7 to 27": 14}, "modes_that_carry_the_most_heat": [{"branch": 3, "at": "q = (1/5, 1/15, 0)", "equivalent_wavevectors": 4, "frequency_cm-1": 30, "speed_km_per_s": 4.4, "lifetime_ps": 32, "percent_of_heat": 2.3}, {"branch": 3, "at": "q = (0, 1/15, 0)", "equivalent_wavevectors": 2, "frequency_cm-1": 21, "speed_km_per_s": 4.1, "lifetime_ps": 54, "percent_of_heat": 2.1}, {"branch": 3, "at": "q = (0, 0, 1/9)", "equivalent_wavevectors": 2, "frequency_cm-1": 25, "speed_km_per_s": 4.2, "lifetime_ps": 50, "percent_of_heat": 2.0}, {"branch": 3, "at": "q = (1/5, 0, −1/9)", "equivalent_wavevectors": 2, "frequency_cm-1": 24, "speed_km_per_s": 4.0, "lifetime_ps": 49, "percent_of_heat": 1.9}, {"branch": 3, "at": "q = (1/5, 0, 0)", "equivalent_wavevectors": 2, "frequency_cm-1": 20, "speed_km_per_s": 4.5, "lifetime_ps": 42, "percent_of_heat": 1.6}, {"branch": 3, "at": "q = (0, 1/15, 1/9)", "equivalent_wavevectors": 4, "frequency_cm-1": 35, "speed_km_per_s": 4.3, "lifetime_ps": 20, "percent_of_heat": 1.5}, {"branch": 3, "at": "q = (1/5, 1/15, −1/9)", "equivalent_wavevectors": 4, "frequency_cm-1": 31, "speed_km_per_s": 3.9, "lifetime_ps": 25, "percent_of_heat": 1.5}, {"branch": 2, "at": "q = (1/5, 0, −1/9)", "equivalent_wavevectors": 2, "frequency_cm-1": 16, "speed_km_per_s": 2.8, "lifetime_ps": 77, "percent_of_heat": 1.4}], "heat_capacity_weighted_anharmonic_linewidth_percent_of_frequency": 2.5, "cubic_forces_at_classical_thermal_displacements_percent_of_harmonic": 21, "four_phonon_percent_of_heat_carrying_phonons_scattering": 6, "tunnelling_percent_of_conductivity": 5}, "ground_state": {"method": "r²SCAN+rVV10", "program": "dft", "energy_above_hull_meV_per_atom": 8, "magnetic_order": "none"}, "notes_on_the_results": {"notes": ["The direction of the lowest principal value lies 14° from c.", "In r²SCAN+rVV10 the crystal has no gap, or one of under 0.1 eV. Heat that electrons carry, which is most of a good metal's, is left out, and so is their scattering of phonons. In our test, InAs, InSb and black phosphorus, whose calculated gaps are under 0.1 eV, came within 13% of their measured conductivities. Cu, TiC and θ-TaN came within 15% of the lattice's part in published calculations that have that scattering, but W was 4 times as high. Al was about 2 to 3.5 times as high as published even without it. TiN, HfN, TaC and NbC, which were checked for their high values, were 4 to 9 times as high as published lattice parts.", "The conductivity would be 7% higher without four-phonon scattering, and 1% lower in the relaxation-time approximation.", "Our own correction for the longest sound waves, which phono3py's mesh samples poorly, gives 11% of the conductivity.", "The grains' walls are taken to scatter every phonon. The conductivity in grains includes 0.11 W/(m K) of tunnelling, which was calculated again with the walls' scattering added to the modes' widths. The values by axis within one grain include tunnelling.", "Tunnelling isn't calculated again for the mean values without four-phonon scattering and with one isotope of each element, but is held at 0.11 W/(m K).", "By the fitted force constants, the lowest optical mode at Γ is 56 cm⁻¹, moving the atoms mostly along b, with 95% of its kinetic energy on Ba (78% on Ba1 and 16% on Ba2); and the lowest mode of the waves that double the cell, at q = (1, 0, 1/2), is 43 cm⁻¹, moving the atoms mostly along b, with 55% of its kinetic energy on Ba (55% on Ba2), 27% on Zn and 18% on P (11% on P1). A mode can be low because its atoms are heavy, so these shares needn't show which atom is held most loosely.", "A separate calculation of its harmonic spectrum, by frozen waves, found no imaginary mode at its own wavevectors.", "The remaining notes are on the crystal's structure and ground state.", "The ground state's bands, in r²SCAN+rVV10, touch or overlap only slightly, and that functional can close a real gap."]}, "run_times": {"this_property": ["Drawing of randomly displaced supercells: 1 s on 4 vCPUs (AMD EPYC).", "r²SCAN+rVV10 single point, 162 runs: from 8 s (27 atoms, 24 k-points) to 41 s (45 atoms, 40 k-points) on 16 vCPUs, summing to 43 min.", "phono3py and FourPhonon, phonon Boltzmann transport with three-phonon scattering and randomly sampled four-phonon processes, after a fit of force constants to given forces (9 atoms, 1,350 three-phonon q-points): 7.9 min on 16 vCPUs (AMD EPYC).", "Together these used 14 vCPU-hours."]}}